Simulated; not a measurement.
{"formula": "Cu3Au4Ga", "space_group": "Cmmm", "property": "optical response and colour of a metal", "method": {"name": "r²SCAN", "program": "dft", "known_error": "In our tests on 21 metals, its reflectance near 633 nm missed the measured one by 4 percentage points in the median, but by 19 to 28 in copper, TiN and AuAl₂, and in an earlier test by 38 in VN."}, "notes": ["The spectrum is that of independent particles, without local fields or spin–orbit coupling. The free electrons' damping isn't calculated, but taken as 0.1 eV. The transitions between bands are smeared by 0.1 eV, and their lifetimes, which would smooth peaks and dips, are left out.", "A reflectance is a flat surface's at normal incidence, and the colour is that of its mirror reflection in daylight. They and ε are means over polarisations. The film is free-standing and has that mean ε, and the sunlight is AM1.5G. The sphere is far smaller than the wavelength, and a value for a range is a mean over photon energy.", "r²SCAN puts the filled d bands of Cu and Au too high, so any transitions from them begin too low, in a true metal by some tenths of an eV.", "The lowest plasmon is taken as the first energy at which ε₁ rises through zero with an ε₂ under 2, or under 5 if that zero is sharp."], "values": {"unscreened_plasma_energy_of_free_electrons_eV": 6.2, "least_unscreened_plasma_energy_over_polarisations_eV": 5.4, "polarisation_of_plasmon_and_onset": "along c", "lowest_plasmon_eV": null, "interband_onset_eV": null, "reflectance_percent": {"450 nm": 62, "550 nm": 65, "633 nm": 71, "650 nm": 72}, "permittivity_at_633_nm": {"ε1": -13, "ε2": 14}, "interband_ε2": {"0.5 eV": 87, "0.75 eV": 45, "1 eV": 50, "1.25 eV": 34, "1.5 eV": 20, "2 eV": 13, "3 eV": 8.1, "5 eV": 5.2}, "plasmonic_quality_−ε1/ε2_at_633_nm": 0.91, "colour_CIELAB": {"L*": 85, "a*": 2, "b*": 3, "C*": 4}, "sunlight_absorbed_by_an_opaque_piece_percent": 26, "daylight_through_a_10_nm_film_percent": 29, "width_of_hyperbolic_range_eV": 0.0, "absorption_of_a_small_sphere_in_water_um2_per_um3": {"400 to 700 nm": 20, "700 to 1350 nm": 2.9}, "mean_interband_ε2_from_800_to_2500_nm": 44}, "structure": {"cell": {"a": 4.089, "b": 22.091, "c": 2.811}, "sites": [["Cu", "2a", 0, 0, 0], ["Cu", "4j", 0, 0.2192, 0.5], ["Au", "4i", 0, 0.3259, 0], ["Au", "4j", 0, 0.0998, 0.5], ["Ga", "2c", 0.5, 0, 0.5]], "relaxed_in": "r²SCAN", "starting_structure": "a calculated one from the Alexandria database"}, "ground_state": {"method": "r²SCAN", "program": "dft", "energy_above_hull_meV_per_atom": 70, "magnetic_order": "none"}, "notes_on_the_results": {"notes": ["The free electrons' plasma energy is 6.20 eV (6.3 along a, 5.4 along b and 6.8 along c). The plasmon is given for light polarised along c, where the crystal conducts best. That polarisation's ε₁ first rises through zero at 9.73 eV, but with an ε₂ of 2.3 that is too damped to count as a plasmon. With such a loss a zero counts only if its width is under a fifth of its energy, and this one's width is 9.17 eV. That polarisation has no plasmon up to 22 eV.", "For light polarised along c, the ε₂ of the transitions between bands is already over 1 at 0.3 eV, the lowest energy that is looked at, so no onset is given.", "At 633 nm, depending on the polarisation, it reflects 72% along a, 66% along b and 74% along c, a contrast of 8 points.", "The absorption of a small sphere of it in water has no strong, clear peak between 0.5 and 5 eV, but rises to 86 μm² per μm³ by 5 eV. The sphere's plasmon needs ε₁ near −3.5 and a small ε₂.", "From 6.67 eV to 7.28 eV, ε₁ is negative for one polarisation and positive for another. But to count as hyperbolic it has to be larger in size than ε₂ in both, and no such range is 0.05 eV wide. Within that stretch it comes nearest at 6.92 eV, where ε is −0.55 + 4.0i along a, 0.20 + 3.8i along b and −0.49 + 3.9i along c.", "The remaining notes are on the crystal's structure and ground state.", "Another structure of this formula, one from Alexandria in space group Pmma, lies 49 meV per atom below the crystal."]}, "run_times": {"this_property": ["r²SCAN single point with independent-particle optics (8 atoms, 448 k-points, 224-point k-mesh for the optics, 115 bands, k·p interpolation between the k-points): 66 s on 4 vCPUs (AMD EPYC)."]}}